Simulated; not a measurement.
{"formula": "Sr3Ca5Mn4Fe4O24", "space_group": "Cm", "property": "orbital make-up of the electronic states", "method": {"name": "r²SCAN+U (U = 1.7 eV on Mn and 2.5 eV on Fe), with Löwdin's projections of the states", "program": "our DFT code", "known_error": "In our tests on eleven compounds of Cr to Ni, VASP's U, which acts on other orbitals than our DFT code's, gave the d states 1 to 9 points more of the valence edge, in one made the lowest empty state another band's, and moved the d states' centre up by up to 0.4 eV and the anion's p down by up to 0.6 in the five where those were compared, while another choice of orbitals often changes a share by 10 to 60% of itself."}, "notes": ["Our DFT code projects the states on free atoms' orbitals, made orthogonal by Löwdin's method, and our own script averages over energy, so counts and shares are approximate.", "A shell's centre is the mean energy of the middle 80% of its filled states, over all its element's atoms, and its marks are the means around their 10% and 90% points. Its count includes its share of the bonds, so a formally empty shell has one too.", "What a shell has below the lowest energy that is counted, as in the 2s bands of N, O and F, is left out, so its count can be short.", "Energies are from the Fermi level, and states are counted down to −12 eV. A shell may have gaps between its marks, so its centre is a mean and needn't be a level. Weight in a distant band can pull a mark far out, and the centre too.", "The U lowers the filled states of the shell that it acts on and raises the empty ones, so these figures depend on its size.", "Densities of states are of both spins, and are converged to about 5%, except beside narrow peaks and in dips. Those at the Fermi level are averaged over about 0.1 eV, so beside a steep edge they take in its tail.", "The rest of the states lies in shells that aren't named, such as most elements' outer s, or in no orbital, as between the atoms. Most metals' empty p shells aren't projected on, so their neighbours' counts and shares take in part of that weight.", "The empty d shells of Sr and Ca are projected on for the shares, and not for the counts.", "The d shells of Sr and Ca are wide enough to take in part of the neighbours' states, so their weight at the Fermi level can be too high.", "The remaining notes are on the crystal's structure and ground state.", "r²SCAN+U can choose the wrong magnetic order, or give one to a crystal that really has none."], "caution": "The crystal's structure or ground state is in some doubt; see the notes after the results.", "values": {"filled_shells": {"Mn 3d": {"electrons_per_atom": 4.8, "centre_eV": -4.11, "lower_mark_eV": -5.5, "upper_mark_eV": -1.1}, "Fe 3d": {"electrons_per_atom": 5.6, "centre_eV": -5.9, "lower_mark_eV": -7.2, "upper_mark_eV": -2.1}, "O 2p": {"electrons_per_atom": 5.1, "centre_eV": -2.57, "lower_mark_eV": -5.4, "upper_mark_eV": -0.7}}, "states_at_the_fermi_level_per_eV_per_atom": 0.1, "mean_states_per_eV_per_atom_in_ranges_from_the_fermi_level": {"−1.5 to 0 eV": 0.81, "−0.3 to 0 eV": 0.16, "0 to 0.3 eV": 0.097, "0 to 1.5 eV": 0.076}, "shares_at_the_fermi_level_percent": {"O 2p": 73, "Fe 3d": 16, "Mn 3d": 6, "Ca 3d": 1, "the rest": 4}, "states_at_the_fermi_level_per_eV_per_atom_of_its_element": {"Sr 4d": 0.005, "Ca 3d": 0.005, "Mn 3d": 0.06, "Fe 3d": 0.16, "O 2p": 0.13}}, "structure": {"cell": {"a": 10.78, "b": 10.68, "c": 7.532, "beta": 89.98}, "sites": [["Sr", "2a", 0, 0, 0], ["Sr", "4b", 0.2477, 0.2497, 0.0001], ["Ca", "2a", -0.0022, 0, 0.4985], ["Ca", "2a", 0.5039, 0, 0.002], ["Ca", "2a", 0.4967, 0, 0.4981], ["Ca", "4b", 0.2507, 0.2473, 0.4981], ["Mn", "2a", 0.2497, 0, 0.253], ["Mn", "2a", 0.2499, 0, 0.7464], ["Mn", "4b", 0.4992, 0.2492, 0.253], ["Fe", "2a", 0.7475, 0, 0.2531], ["Fe", "2a", 0.7469, 0, 0.7465], ["Fe", "4b", 0.4991, 0.2491, 0.7464], ["O", "2a", 0.2164, 0, 0.4986], ["O", "2a", 0.2817, 0, -0.0001], ["O", "2a", 0.7713, 0, 0.9959], ["O", "2a", 0.7163, 0, 0.5029], ["O", "4b", 0.1196, 0.3774, 0.2234], ["O", "4b", 0.1248, 0.125, 0.226], ["O", "4b", 0.1212, 0.3792, 0.7767], ["O", "4b", 0.1246, 0.1245, 0.7718], ["O", "4b", 0.3713, 0.3755, 0.7144], ["O", "4b", 0.3728, 0.1248, 0.7102], ["O", "4b", 0.3732, 0.1249, 0.2879], ["O", "4b", 0.3737, 0.3738, 0.2841], ["O", "4b", 0.5317, 0.2497, 0.4982], ["O", "4b", 0.4765, 0.2467, 0.0004]], "relaxed_in": "r²SCAN+U (U = 1.7 eV on Mn and 2.5 eV on Fe)", "starting_structure": "a calculated one from the Materials Project"}, "ground_state": {"method": "r²SCAN+U", "program": "our DFT code", "energy_above_hull_meV_per_atom": 33, "magnetic_order": "ferrimagnetic"}, "notes_on_the_results": {"notes": ["Within 1.5 eV of the Fermi level the density of states, per eV and atom and averaged over about 0.1 eV, is highest (1.21) at −1.25 eV. It stays above half of that from −2.43 to −0.43 eV, which reaches beyond those 1.5 eV. Within 1.5 eV of the Fermi level it is lowest (0.007) at +0.75 eV.", "The remaining notes are on the crystal's structure and ground state.", "The electrons with a U may settle in several states, and this is the lowest that a search found in this cell.", "The crystal comes out as a metal with its U, which suits insulators: a U favours moments, and an order of charges or orbitals that would open a gap can be missed."]}, "run_times": {"this_property": ["Our DFT code, r²SCAN+U single point with density of states, 2 runs (40 atoms, 5×5×5 k-mesh, 9×9×9 k-mesh for the density of states, spin-polarised): 12 to 23 min each on 16 vCPUs.", "Of these, the runs added for the analysis of the shells (methods run: r²SCAN+U) used 6.1 vCPU-hours.", "Of these, the runs added for the analysis of the Fermi level (methods run: r²SCAN+U) used 3.2 vCPU-hours.", "A calculation may also rest on runs that weren't added for it."]}}